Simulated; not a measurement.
{"formula": "Bi3Te2Cl10", "space_group": "P-1", "property": "band gap", "method": {"name": "HSE06, without phonons or spin–orbit coupling, but for the values that name the coupling", "program": "dft", "known_error": "In our tests on 150 semiconductors to which it gave 1 to 4 eV, HSE06 missed the measured gap by 0.3 eV on average, and was up to about 1 eV too narrow in ionic ones."}, "notes": ["The change that spin–orbit coupling makes to the gap is from HSE06 made self-consistent with it.", "Coordinates of k are in the reciprocal axes of the conventional cell."], "caution": "The crystal's structure or ground state is in some doubt; see the notes after the results.", "structure": {"cell": {"a": 7.193, "b": 8.71, "c": 13.949, "alpha": 88.36, "beta": 82.71, "gamma": 88.67}, "sites": [["Bi", "2i", 0.0561, 0.017, 0.1669], ["Bi", "2i", 0.0872, 0.488, 0.7462], ["Bi", "2i", 0.4201, 0.7386, 0.9754], ["Te", "2i", 0.3128, 0.8742, 0.4598], ["Te", "2i", 0.4119, 0.1688, 0.4266], ["Cl", "2i", 0.0333, 0.1069, 0.3461], ["Cl", "2i", 0.0835, 0.6777, 0.0575], ["Cl", "2i", 0.1749, 0.5369, 0.3515], ["Cl", "2i", 0.1884, 0.2023, 0.7254], ["Cl", "2i", 0.2202, 0.2931, 0.1476], ["Cl", "2i", 0.2598, 0.0399, 0.9745], ["Cl", "2i", 0.2859, 0.7828, 0.8029], ["Cl", "2i", 0.3204, 0.5333, 0.5952], ["Cl", "2i", 0.3627, 0.882, 0.1943], ["Cl", "2i", 0.4085, 0.455, 0.8975]], "relaxed_in": "r²SCAN+rVV10", "starting_structure": "a calculated one from the Materials Project"}, "values": {"band_gap_eV": 1.74, "gap_type": "indirect, but nearly direct", "valence_top_at": "zone-boundary point k = (0, 0, 0.5)", "conduction_bottom_at": "Γ", "least_direct_gap_eV": 1.76, "least_direct_gap_at": "zone-boundary point k = (0, 0, 0.5)", "band_gap_with_spin_orbit_eV": 1.78, "least_direct_gap_with_spin_orbit_eV": 1.8}, "ground_state": {"method": "r²SCAN+rVV10", "program": "dft", "energy_above_hull_meV_per_atom": 13, "band_gap_eV": 1.37, "band_gap_with_spin_orbit_eV": 1.39, "magnetic_order": "none"}, "notes_on_the_results": {"notes": ["At their nearest, the two edges' k-points lie 0.23 Å⁻¹ apart.", "The remaining notes are on the crystal's structure and ground state.", "Learned potentials relaxed some other structures of this formula and put them higher, and DFT didn't calculate them, so one may still be lower."]}, "run_times": {"this_property": ["HSE06 single point with band energies (30 atoms, 8 k-points, bands at 6 k-points): 35 s on 32 vCPUs (AMD EPYC).", "HSE06 single point with band energies (30 atoms, 4 k-points, bands at 1 k-point): 28 s on 16 vCPUs (AMD EPYC).", "HSE06+SOC single point with band energies (30 atoms, 4 k-points, bands at 1 k-point): 96 s on 32 vCPUs (AMD EPYC).", "Together these used 77 vCPU-minutes."]}}